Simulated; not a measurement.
{"step": "Rh(acac)(CO)2* → Rh(CH3C(O)CHC(CH2)O)(CO)2* + H*", "covered_by": "acac*, 2 in the cell, or 1.3 a nm²", "abbreviations": {"acac": "acetylacetonate, C5H7O2"}, "face": "Rh(111)", "about": "Part of a network of reactions for the thermal atomic layer deposition of Rh on itself. The slab was cut from the crystal at rev-vdW-DF2's lattice (a = 3.811 Å), and is 6.6 Å thick, with its lowest 50% of atoms held. In rev-vdW-DF2's tests of this slab with Cl, CO and an adatom, a finer k-mesh than the energies' moved an energy of adsorption by up to 0.01 eV (0.6%), a wider cell (where the site was the same) by 0.04 eV (2.1%), and more held layers by 0.06 eV (3.0%), where the percentages are of those energies' mean size. The clean slab has no moment in rev-vdW-DF2, but r²SCAN+rVV10 has a magnetic state that is 3 meV an atom lower, which isn't used.", "method": "Plane-wave PAW DFT in our DFT code. rev-vdW-DF2 made the structures and vibrations, from starts that learned potentials proposed, and r²SCAN+rVV10, optB88-vdW and RPBE are single points on those structures. optB88-vdW is close kin to rev-vdW-DF2, so their agreement shows little. RPBE has no dispersion, so it binds large fragments too weakly, to the slab and to each other. A star marks what is adsorbed. Energies are electronic, with no zero-point energy unless they say so. PET-MAD ran with D3 dispersion. The slab is Rh100, with its lowest 50 atoms held, in a cell of 1.57 nm² by 25 Å, with a dipole correction. Its k-mesh is 2×2 shifted for structures and 3×3 for energies, which are extrapolated from a Gaussian smearing of 0.2 eV. Each energy had a search for lower electronic states. rev-vdW-DF2's also tested for a magnet, and the other methods have spin only where it found one. In a bond or a structure the slab's atoms are marked (s) and the layer's (l), and z is from the slab's highest atom under the layer alone. Atoms count as bonded within 1.22 times the sum of their covalent radii plus 0.1 Å, and hollows of different stacking aren't told apart. Wavenumbers are with the slab held still, so by the reduced mass the stretch of a bond to one of its atoms is too low, by up to about half where that atom is much the lighter. The layer is held still too, so the stretch of a heavy atom's bond to one of its light atoms can be several times too low. The layer's copies are spectators, and whatever the equation names is added to them. Every structure has that same count, which stay whole on the slab but are arranged anew, and its energy is taken against the layer alone, as its own search arranged it, which needn't be the lowest way. What is added can squeeze the spectators into the rest of a small cell, which can cost more than on a wide face at this coverage. Only a metal atom that is added, bare or in a complex, may bond to spectators, and not if one of its ligands is their like. Any other bond to one counts as another species, and so as another step. Whether such a layer would form, or last at a process's temperature, isn't tested here. Each reactant and product is at its lowest found, in a cell of its own with the whole layer. But Rh(acac)(CO)2* was sought by landing the free molecule, so a lower form may lie behind a barrier. A path may pass through such a form, and the values still count from the given one.", "the_layer_alone_in_rev-vdW-DF2": {"copies_by_their_bonds": {"C to 1 Rh (×3); O to 1 Rh; O to 2 Rh": 2}}, "search": "The learned potential PET-MAD began 18 scans and 40 guesses with the bonds half made, tried tops in 112 further arrangements of the spectators, and refined the lowest. DFT tried 3 of its lowest paths, and a lower one may exist. Moves between sites, of the spectators too, are taken to be faster than the step.", "known_errors": ["Against 15 barriers of small molecules on Ru, Rh, Ir and NiAl, derived from measurements (three are those of functionals that match molecular beams, one of them RPBE), the mean absolute error was 0.41 eV (46% of the mean size) in rev-vdW-DF2, 0.50 (55%) in r²SCAN+rVV10, 0.35 (39%) in optB88-vdW and 0.16 (18%) in RPBE. On average rev-vdW-DF2 put the 7 from the gas 0.56 eV (77%) too low, the 5 splittings on the surface 0.29 eV (31%) too low and the 3 recombinations 0.28 eV (22%) too high. In rev-vdW-DF2, 29 differences between them of over 0.2 eV (0.87 on average) were 58% off, and 86% had the right sign. So rev-vdW-DF2 missed our pass mark (0.2 eV and 25%, with differences under 50% off and 85% right in sign). RPBE met it. Trends between faces are barely tested. No measured case had a halogen, a precursor or a large ligand, or was on Mo or a silicide.", "In all 26 whole reactions that were checked against tabulated enthalpies (of metal halides, carbonyls and RuO₄), all four methods put the way from the gaseous precursor to the film too far uphill, by a mean 1.6 to 1.9 eV a molecule (47% to 57% of the mean size). Their spread doesn't show this error, and how it's shared among the steps is unknown.", "That check is of clean faces. Among spectators only two values were checked, water's binding among O on Ru and CO's barrier to burning among O on Rh (with 0.44 of a layer, against the measured 0.5), and the mean absolute error was 0.18 eV (20% of the mean size) in rev-vdW-DF2, 0.33 (37%) in r²SCAN+rVV10, 0.18 (21%) in optB88-vdW and 0.27 (30%) in RPBE. These are too few for a pass.", "A lower arrangement may exist. A fragment that is no step's reactant has seldom had such a start.", "Of 161 random states and tops on covered faces, a search twice as long from another seed found one lower by over 0.1 eV for 29 (18%), by 1.12 eV at most, and only a higher one for 25. It found one for 1 of the 2 that had none.", "In 14 random cases with no spin in the narrower cells, VASP's r²SCAN+rVV10 gave the saddles' heights over their two ends within 0.008 eV of this program's on average (1.0% of their mean size), and 0.04 eV at worst."], "outcome": "The top is a saddle that was converged on DFT's forces, with a negative curvature along its mode. DFT relaxations from its two sides gave the structures before and after it. Those could stop at 0.05 eV/Å, so either may be a shelf and no true minimum.", "top_above_the_reactants_eV": {"covered": {"rev-vdW-DF2": 0.48, "r²SCAN+rVV10": 0.44, "optB88-vdW": 0.58, "RPBE": 0.63, "range": "0.19 eV, 36% of their mean size (0.14 eV without RPBE)"}, "clean": {"rev-vdW-DF2": 0.35, "r²SCAN+rVV10": 0.33, "optB88-vdW": 0.43, "RPBE": 0.42}}, "top_above_the_free_molecule_eV": {"covered": {"rev-vdW-DF2": -2.73, "r²SCAN+rVV10": -3.45, "optB88-vdW": -2.72, "RPBE": 0.41, "range": "3.86 eV, 166% of their mean size (0.73 eV without RPBE)", "signs": "differ, but only by RPBE's"}, "clean": {"rev-vdW-DF2": -2.92, "r²SCAN+rVV10": -3.62, "optB88-vdW": -2.84, "RPBE": -0.25}}, "rise_of_the_top_from_the_clean_face_eV": {"rev-vdW-DF2": 0.2, "r²SCAN+rVV10": 0.17, "optB88-vdW": 0.12, "RPBE": 0.66, "range": "0.54 eV, 188% of their mean size (0.08 eV without RPBE)", "signs": "agree"}, "entrance": "PET-MAD pressed the molecule through the layer onto the slab and lifted it off in several ways, and DFT relaxed only the highest point of the lowest one or two, with the height of its centre held and springs that keep its bonds from stretching far, which can raise it. A point whose layer then moved by over 0.8 Å is passed over, so the easiest way in may be lower. It lay 2.8 Å from the slab, and at -0.62 eV against the free molecule in rev-vdW-DF2. So no clear barrier over the gas was seen, but the potential may hide one further in. The layer moved by up to 0.3 Å in that relaxation, so a point further in may lie higher.", "rates": {"about": "By transition-state theory, at kT/h over the highest in free energy of the top and the two sides, with no tunnelling, diffusion or count of equivalent paths. Where two fragments meet, a constant is per site, and is to be multiplied by both coverages. The adsorbate's atoms vibrate harmonically on a rigid slab, with imaginary modes and those under 50 cm⁻¹ raised to that, which understates the entropy of what is loosely bound. They leave out the layer's own vibrations and the entropy of its arrangements. The products apart have no energy here, so no rise to them is counted.", "°C": [200, 300, 400], "forward": {"rev-vdW-DF2_zero_point_change_to_the_top_eV": -0.14, "rev-vdW-DF2_prefactor_over_the_top_at_300_°C_per_s": "3.8e+12", "log10_rate_constant_per_s": {"rev-vdW-DF2": [9.0, 9.6, 10.1], "r²SCAN+rVV10": [9.4, 10.0, 10.4], "optB88-vdW": [7.9, 8.8, 9.4], "RPBE": [7.4, 8.3, 9.0], "range": [2.0, 1.7, 1.4], "range_without_RPBE": [1.5, 1.2, 1.0]}}, "from_the_gas": {"about": "Of an ideal gas that is trapped at every collision, and then either leaves or takes this step, on 15 sites a nm². It assumes a free way to where the path begins, which may be a ready hole in the layer, so the real chance may be orders of magnitude lower.", "collisions_per_site_and_s_at_10_Pa": [5000.0, 4600.0, 4200.0], "log10_chance_per_collision_if_the_way_in_is_free": {"rev-vdW-DF2": [0.0, 0.0, 0.0], "r²SCAN+rVV10": [0.0, 0.0, 0.0], "optB88-vdW": [0.0, 0.0, 0.0], "RPBE": [-10.6, -10.0, -9.6], "range": [10.6, 10.0, 9.6], "range_without_RPBE": [0.0, 0.0, 0.0]}}}, "in_rev-vdW-DF2": {"apart": {"Rh(acac)(CO)2*": "Rh to 3 Rh; C to 1 Rh (×4); O to 1 Rh", "H*": "H to 3 Rh"}, "along_the_path": {"before": {"eV_against_the_top_on_the_structures_mesh": -0.49, "parting_C11–H14_Å": 1.1, "bonded": "Rh to 3 Rh; C to 1 Rh (×4); O to 1 Rh"}, "top": {"eV_against_the_top_on_the_structures_mesh": 0.0, "parting_C11–H14_Å": 1.48, "bonded": "Rh to 3 Rh; C to 1 Rh (×5); H to 1 Rh; O to 1 Rh"}, "after": {"eV_against_the_top_on_the_structures_mesh": -0.64, "parting_C11–H14_Å": 2.47, "bonded": "Rh to 3 Rh; C to 1 Rh (×5); H to 3 Rh; O to 1 Rh"}}, "at_the_top": {"bonds_to_the_slab_Å": {"Rh1–Rh(s)": [2.51, 2.68, 2.83], "C8–Rh(s)": [2.22], "C10–Rh(s)": [2.38], "C11–Rh(s)": [2.26], "H14–Rh(s)": [1.66], "O15–Rh(s)": [2.23], "C16–Rh(s)": [1.97], "C18–Rh(s)": [1.93]}, "own_bonds_Å": {"C2–C6": 1.51, "Rh1–O7": 2.08, "C6–O7": 1.27, "C6–C8": 1.46, "C8–C10": 1.44, "C10–C11": 1.49, "Rh1–O15": 2.24, "C10–O15": 1.32, "Rh1–C16": 2.02, "C16–O17": 1.18, "Rh1–C18": 2.0, "C18–O19": 1.19}, "bader_charge_e": -0.54, "bader_charges_e": {"Rh1": 0.6, "C2": -0.0, "C6": 0.81, "O7": -1.09, "C8": -0.12, "C10": 0.62, "C11": -0.12, "O15": -1.06, "C16": 0.82, "O17": -1.09, "C18": 0.81, "O19": -1.1}, "work_function_eV": {"the_layer_alone": 4.63, "with_it": 4.48}, "wavenumbers_cm-1": "943i 53 75 97 101 106 118 130 137 165 178 212 217 227 244 263 290 362 376 391 409 417 419 435 451 465 508 529 561 613 679 783 854 895 917 981 1001 1033 1093 1157 1193 1309 1337 1381 1388 1412 1428 1486 1761 1771 1788 2928 2931 3001 3021 3043 3048", "to_the_nearest_spectators_Å": ["H9–O(l) 2.01", "O19–H(l) 2.25"], "structure_Å": "Rh1 0.00 0.00 1.96; C2 2.65 3.20 3.24; H3 2.81 3.10 4.33; H4 3.59 3.52 2.78; H5 1.86 3.96 3.08; C6 2.20 1.87 2.70; O7 0.97 1.59 2.88; C8 3.22 0.98 2.18; H9 4.23 1.34 2.40; C10 3.10 -0.44 2.01; C11 4.32 -1.30 2.12; H12 4.15 -2.09 2.87; H13 5.24 -0.76 2.35; H14 4.24 -2.47 1.21; O15 1.95 -1.09 1.99; C16 -1.76 0.98 2.00; O17 -2.35 1.44 2.92; C18 -0.89 -1.80 1.87; O19 -1.26 -2.39 2.82; Rh(s) 0.76 0.77 -0.30; Rh(s) -0.63 -1.67 -0.04; Rh(s) -1.93 0.79 0.05; Rh(s) 3.38 0.75 -0.02; Rh(s) 4.81 -1.58 -0.07; Rh(s) 2.05 -1.63 -0.17; O(l) 5.79 2.28 1.55; H(l) -3.02 -3.77 2.52"}}, "run_times": ["a search for a fragment's layers with the learned potential PET-MAD (226 atoms): 5,466 s on 16 vCPUs (AMD EPYC).", "anneals by molecular dynamics, and relaxations with a learned potential, and not DFT (128 atoms): 128 s on one shared H100.", "relaxations with a learned potential, and not DFT (128 atoms): 2 s on one shared H100.", "rev-vdW-DF2 relaxation of a slab in our DFT code, 4 runs (128 atoms): 183 to 239 s each on 16 vCPUs (AMD EPYC).", "rev-vdW-DF2 single point on a slab in our DFT code, with a search for lower electronic states, 4 runs (128 to 147 atoms): 55 to 1,089 s each on 16 vCPUs (AMD EPYC).", "a search for a fragment's poses with the learned potential PET-MAD (119 atoms): 940 s on 16 vCPUs (AMD EPYC).", "a search for a step's saddles with the learned potential PET-MAD, 2 runs (119 to 147 atoms): 1,053 to 2,111 s each on 16 vCPUs (AMD EPYC).", "a search for a fragment's poses among spectators with the learned potential PET-MAD (147 atoms): 1,962 s on 16 vCPUs (Intel Xeon).", "rev-vdW-DF2 search for a saddle and its ends in our DFT code, with the learned potential PET-MAD choosing the steps (147 atoms): 2,614 s on 16 vCPUs (AMD EPYC).", "r²SCAN+rVV10 single point on a slab in our DFT code, with a search for lower electronic states, 2 runs (128 to 147 atoms): 434 to 612 s each on 16 vCPUs (AMD EPYC).", "optB88-vdW single point on a slab in our DFT code, with a search for lower electronic states, 2 runs (128 to 147 atoms): 114 to 398 s each on 16 vCPUs (AMD EPYC, Intel Xeon).", "RPBE single point on a slab in our DFT code, with a search for lower electronic states, 2 runs (128 to 147 atoms): 96 to 318 s each on 16 vCPUs (AMD EPYC, Intel Xeon).", "rev-vdW-DF2 force constants of an adsorbate by finite differences in our DFT code, 4 runs (147 atoms): 1,185 to 4,130 s each on 16 vCPUs (AMD EPYC, Intel Xeon)."]}